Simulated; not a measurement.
{"formula": "NiPd2", "space_group": "I4/mmm", "property": "optical response and colour of a metal", "method": {"name": "r²SCAN", "program": "dft", "known_error": "In our tests on 21 metals, its reflectance near 633 nm missed the measured one by 4 percentage points in the median, but by 19 to 28 in copper, TiN and AuAl₂, and in an earlier test by 38 in VN."}, "notes": ["The spectrum is that of independent particles, without local fields or spin–orbit coupling. The free electrons' damping isn't calculated, but taken as 0.1 eV. The transitions between bands are smeared by 0.1 eV, and their lifetimes, which would smooth peaks and dips, are left out.", "A reflectance is a flat surface's at normal incidence, and the colour is that of its mirror reflection in daylight. They and ε are means over polarisations. The film is free-standing and has that mean ε, and the sunlight is AM1.5G. The sphere is far smaller than the wavelength, and a value for a range is a mean over photon energy.", "These are the figures of the magnetic order that is given, and can change much with that order. The plasma energy and colour can be far off if the moments are false.", "The lowest plasmon is taken as the first energy at which ε₁ rises through zero with an ε₂ under 2, or under 5 if that zero is sharp. The strongest peak of energy loss can lie far higher.", "The remaining notes are on the crystal's structure and ground state.", "r²SCAN can give a metal moments that are too large, or that the real one lacks, and can choose the wrong order."], "structure": {"cell": {"a": 2.742, "c": 10.868}, "sites": [["Ni", "2a", 0, 0, 0], ["Pd", "4e", 0, 0, 0.3438]], "relaxed_in": "r²SCAN", "starting_structure": "a calculated one from the Alexandria database"}, "values": {"unscreened_plasma_energy_of_free_electrons_eV": 6.73, "least_unscreened_plasma_energy_over_polarisations_eV": 6.18, "polarisation_of_plasmon_and_onset": "across c", "lowest_plasmon_eV": 7.89, "interband_onset_eV": null, "reflectance_percent": {"450 nm": 62, "550 nm": 69, "633 nm": 71, "650 nm": 72}, "permittivity_at_633_nm": {"ε1": -15, "ε2": 19}, "interband_ε2": {"0.5 eV": 67, "0.75 eV": 48, "1 eV": 38, "1.25 eV": 31, "1.5 eV": 26, "2 eV": 18, "3 eV": 9.8, "5 eV": 4.9}, "plasmonic_quality_−ε1/ε2_at_633_nm": 0.81, "colour_CIELAB": {"L*": 86, "a*": 0, "b*": 5, "C*": 5}, "sunlight_absorbed_by_an_opaque_piece_percent": 27, "daylight_through_a_10_nm_film_percent": 23, "width_of_hyperbolic_range_eV": 0.0, "absorption_of_a_small_sphere_in_water_um2_per_um3": {"400 to 700 nm": 16, "700 to 1350 nm": 3.3}, "mean_interband_ε2_from_800_to_2500_nm": 39}, "ground_state": {"method": "r²SCAN", "program": "dft", "energy_above_hull_meV_per_atom": 4, "magnetic_order": "ferromagnetic"}, "notes_on_the_results": {"notes": ["The free electrons' plasma energy is 6.73 eV (7.0 across c and 6.2 along c). The plasmon is given for light polarised across c, where the crystal conducts best. With the transitions between bands, the lowest plasmon lies at 7.89 eV, where that polarisation's ε₁ rises through zero and ε₂, with the free electrons' part, is 2.0. By axis, the lowest plasmons are: 7.89 eV across c and 7.71 eV along c.", "For light polarised across c, the ε₂ of the transitions between bands is already over 1 at 0.3 eV, the lowest energy that is looked at, so no onset is given. A clear window, in which it stays under 1 just above the plasmon, is looked for only where the plasmon lies under 5 eV.", "At 633 nm, depending on the polarisation, it reflects 72% across c and 70% along c, a contrast of 2 points.", "The absorption of a small sphere of it in water has no strong, clear peak between 0.5 and 5 eV, but rises to 100 μm² per μm³ by 5 eV. The sphere's plasmon needs ε₁ near −3.5 and a small ε₂.", "From 7.71 eV to 7.88 eV, ε₁ is negative for one polarisation and positive for another. But to count as hyperbolic it has to be larger in size than ε₂ in both, and no such range is 0.05 eV wide. Within that stretch it comes nearest at 7.80 eV, where ε is −0.08 + 2.0i across c and 0.08 + 1.9i along c."]}, "run_times": {"this_property": ["r²SCAN single point with independent-particle optics (3 atoms, 6,400 k-points, 29 empty bands, spin-polarised): 16 min on 4 vCPUs (AMD EPYC)."]}}